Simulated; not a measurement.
{"formula": "Ra2MgAs2", "space_group": "Ibam", "property": "spin–orbit splittings at the band edges", "method": {"name": "r²SCAN with spin–orbit coupling", "program": "dft", "known_error": "In our tests on 11 semiconductors with no atom heavier than tellurium, r²SCAN's split-off energies were typically 5% under the measured ones (in Carrier and Wei, arXiv:cond-mat/0403409), while its gaps are usually too narrow, and its spin splittings have had only one test against measurement (Sakano et al., arXiv:1205.3005)."}, "notes": ["The bands, and so the gap, were made self-consistent with spin–orbit coupling, with no atom moved.", "The crystal has an inversion, which with time reversal keeps every level twofold, so no band's spins are split.", "Coordinates of k are in the reciprocal axes of the conventional cell.", "The remaining notes are on the crystal's structure and ground state.", "Nearly all the compounds of Ra from which the hull is built are copies of like elements' compounds, so a missing competing phase is likelier than usual."], "caution": "The crystal's structure or ground state is in some doubt; see the notes after the results.", "values": {"r²SCAN_gap_without_the_coupling_eV": 1.04, "r²SCAN_gap_with_the_coupling_eV": 1.06, "valence_top_at": "zone-boundary point k = (0, 1, 0)", "conduction_bottom_at": "zone-boundary point k = (0, 1, 0)", "valence_spin_splitting_meV": 0, "valence_spin_splitting_coefficient_α_eV_Å": 0, "conduction_spin_splitting_meV": 0, "conduction_spin_splitting_coefficient_α_eV_Å": 0}, "structure": {"cell": {"a": 7.274, "b": 13.795, "c": 6.738}, "sites": [["Ra", "8j", 0.1769, 0.3565, 0], ["Mg", "4a", 0, 0, 0.25], ["As", "8j", 0.2051, 0.1073, 0]], "relaxed_in": "r²SCAN+rVV10", "starting_structure": "a guess, made by putting other elements into another crystal's structure, with its cell estimated from like compounds, by learned potentials and a fit to DFT's volumes"}, "ground_state": {"method": "r²SCAN+rVV10", "program": "dft", "energy_above_hull_meV_per_atom": 0, "magnetic_order": "none"}, "notes_on_the_results": {"notes": ["Without the coupling, neither edge is a threefold level that lies clear of the other bands, so no split-off energy is given.", "The remaining notes are on the crystal's structure and ground state.", "At its size, the gap in r²SCAN+rVV10 is typically 20 to 40% too narrow, by our tests, and can be under half the real one."]}, "run_times": {"this_property": ["r²SCAN single point, 2 runs (10 atoms): 8 s (32 k-points) and 16 s (135 k-points) on 4 vCPUs (AMD EPYC).", "r²SCAN single point with band energies, 3 runs (10 atoms, 32 k-points): from 8 s (bands at 11 k-points) to 21 s (bands at 62 k-points) on 4 vCPUs (AMD EPYC), summing to 39 s.", "r²SCAN+SOC single point with band energies (10 atoms, 32 k-points, with a search for the band edges over many further k-points): 4.5 min on 16 vCPUs (Intel Xeon).", "Together these used 76 vCPU-minutes."]}}